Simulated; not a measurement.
{"formula": "Li2FeCr(PO4)2", "space_group": "P2_1/m", "property": "Bader charges", "method": {"name": "r²SCAN+U (U = 2.5 eV on Fe and 1 eV on Cr), with Bader's analysis of the density", "program": "our DFT code", "known_error": "In our tests on over 100 crystals, our DFT code's and VASP's mean charges of an element differed by 0.01 e in the median, and by about 0.3 e at most, in perchlorates, where our DFT code's match a calculation with all the electrons."}, "notes": ["Sites are numbered by element in the order of the structure's list, and are given only where an element's atoms differ by 0.05 e or more.", "A Bader charge is not an oxidation state: in a salt it's usually smaller, and in an alloy it also counts how the atoms share the space.", "Our own script averages the atoms' charges, and gives any maximum of the density on a bond between two like atoms of a non-metal or metalloid to those atoms.", "The remaining notes are on the crystal's structure and ground state.", "In our tests on oxides, the gap in r²SCAN with a U missed measured ones by 0.5 eV on average, and was about as often too wide as too narrow.", "r²SCAN+U can choose the wrong magnetic order, or give one to a crystal that really has none."], "caution": "The crystal's structure or ground state is in some doubt; see the notes after the results.", "structure": {"cell": {"a": 4.71, "b": 5.876, "c": 10.687, "beta": 91.84}, "sites": [["Li", "2a", 0, 0, 0], ["Li", "2d", 0.5, 0, 0.5], ["Fe", "2e", 0.014, 0.25, 0.7204], ["Cr", "2e", 0.5161, 0.25, 0.2255], ["P", "2e", 0.5844, 0.25, 0.9005], ["P", "2e", 0.9232, 0.25, 0.4132], ["O", "2e", 0.2429, 0.25, 0.4194], ["O", "2e", 0.2602, 0.25, 0.8974], ["O", "2e", 0.7188, 0.25, 0.0329], ["O", "2e", 0.7878, 0.25, 0.5422], ["O", "4f", 0.2106, 0.5452, 0.6626], ["O", "4f", 0.2887, 0.54, 0.1688]], "relaxed_in": "r²SCAN+U (U = 2.5 eV on Fe and 1 eV on Cr)", "starting_structure": "a calculated one from the Materials Project"}, "values": {"mean_charges_e": {"Li": 0.91, "Fe": 1.54, "Cr": 1.55, "P": 3.85, "O": -1.58}, "charges_of_unlike_sites_e": {"O1": -1.61, "O2": -1.59, "O3": -1.61, "O4": -1.59, "O5": -1.55, "O6": -1.56}, "mean_basin_volumes_Å3": {"Li": 3.1, "Fe": 10.1, "Cr": 10.8, "P": 2.8, "O": 14.4}}, "ground_state": {"method": "r²SCAN+U", "program": "our DFT code", "energy_above_hull_meV_per_atom": 43, "magnetic_order": "antiferromagnetic"}, "notes_on_the_results": {"notes": ["The remaining notes are on the crystal's structure and ground state.", "The lowest calculated mixture of competing phases rests on the fitted energy of Fe, with which that metal's compounds are usually off by 0.1 eV for each of its atoms, and seldom by over 0.3. Alloys and other metal-rich compounds of Fe are left out in r²SCAN+U, and one of them might lower the mixture."]}, "run_times": {"this_property": ["Our DFT code, r²SCAN+U single point with Bader charges (28 atoms, 140 k-points, spin-polarised): 1.8 min on 16 vCPUs (Intel Xeon)."]}}